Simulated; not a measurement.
{"formula": "Pb6In10S21", "space_group": "C2/m", "property": "refractive index and optical absorption", "method": {"name": "r²SCAN by independent particles, moved to HSE06's gap, without excitons, local fields, phonons or spin–orbit coupling", "program": "dft", "known_error": "In our tests on 54 crystals with direct gaps over 1.2 eV, it missed the refractive index measured below the gap by 3% on average, while Abbe numbers were about a quarter too high, and absorption near the edge was often only half the measured."}, "notes": ["If p, d or f levels of Pb form a band edge, spin–orbit coupling mixes them, which can brighten a weak or forbidden transition, though not one that parity forbids, and can shrink the spread between polarisations.", "The onsets share the error of HSE06's gap. In our tests on 150 semiconductors to which it gave 1 to 4 eV, HSE06 missed the measured gap by 0.3 eV on average, and was up to about 1 eV too narrow in ionic ones."], "caution": "Some of these results are doubtful; see the notes after them.", "values": {"refractive_index_at_long_wavelengths": 2.97, "electronic_permittivity": 8.84, "refractive_index_at_589_nm": 3.37, "refractive_index_at_589_nm_by_polarisation": {"nearly perpendicular to the ab plane": 3.27, "along b": 3.42, "at 7° from a": 3.43}, "birefringence_at_long_wavelengths": 0.007, "birefringence_at_589_nm": 0.155, "abbe_number": null, "onset_of_direct_absorption_at_1_per_μm_eV": 1.93, "onset_above_band_gap_eV": 0.25, "onset_of_direct_absorption_at_10_per_μm_eV": 2.62, "direct_absorption_at_589_nm_per_μm": 1.9, "efficiency_of_an_ideal_solar_cell_0.5_μm_thick_by_direct_absorption_percent": 20.8}, "structure": {"cell": {"a": 27.788, "b": 3.878, "c": 15.84, "beta": 95.57}, "sites": [["Pb", "4i", 0.0491, 0, 0.4283], ["Pb", "4i", 0.0753, 0, 0.7053], ["Pb", "4i", 0.1361, 0, 0.2407], ["In", "4i", 0.1, 0, 0.9809], ["In", "4i", 0.2151, 0, 0.6913], ["In", "4i", 0.2639, 0, 0.108], ["In", "4i", 0.3122, 0, 0.5161], ["In", "4i", 0.4866, 0, 0.8721], ["S", "2a", 0, 0, 0], ["S", "4i", 0.0263, 0, 0.2351], ["S", "4i", 0.1509, 0, 0.5637], ["S", "4i", 0.1955, 0, 0.9751], ["S", "4i", 0.2361, 0, 0.4021], ["S", "4i", 0.2811, 0, 0.8128], ["S", "4i", 0.3271, 0, 0.2398], ["S", "4i", 0.3817, 0, 0.6336], ["S", "4i", 0.3981, 0, 0.905], ["S", "4i", 0.4215, 0, 0.126], ["S", "4i", 0.4657, 0, 0.4052]], "relaxed_in": "r²SCAN", "starting_structure": "a measured one from the Crystallography Open Database"}, "ground_state": {"method": "r²SCAN", "program": "dft", "energy_above_hull_meV_per_atom": 2, "magnetic_order": "none"}, "notes_on_the_results": {"notes": ["Every transition is moved up by 0.35 eV, which makes the least direct gap 1.81 eV, as in HSE06. The band gap in HSE06 is 1.67 eV, and without phonons nothing is absorbed between the two.", "The transition across r²SCAN's least direct gap, at Γ, is weak: its Kane energy 2|p|²/m is 0.20 eV, as a mean over polarisations. The first transition at that point whose mean Kane energy is 1 eV or more lies 0.85 eV higher.", "Some polarisation reaches 1 per μm at 1.83 eV, and at 2.15 eV all of them do, a spread of 0.33 eV. The first polarisation lies at 10° from c and the last along b, 90° apart.", "Up to 9 eV, the mean ε₂, smoothed by 0.1 eV, has a peak of 14 at 4.6 eV.", "Light of 589 nm lies above the direct gap, so the index there is the real part of a complex one, which we haven't tested and which can change fast with the wavelength. The mean index rises by 0.3984 from 656 to 486 nm, for an Abbe number of 6.0, which doesn't count, since the crystal absorbs at or near those wavelengths.", "Sunlight (AM1.5G) offers 23.3 mA/cm² above the band gap of 1.67 eV, of which a film 500 nm thick on a mirror, with no reflection at its front, absorbs 16.6 by direct transitions. With only the radiative loss of a perfect absorber with that gap, a film's efficiency would be 20.8%.", "Spin–orbit coupling, which is left out, narrows the least direct gap by 0.12 eV, and may move the onsets by as much.", "The remaining notes are on the crystal's structure and ground state.", "Spin–orbit coupling narrows the gap in r²SCAN little, if at all. In our tests on such compounds of Pb, Bi or Po, that gap was typically 20 to 30% narrower than HSE06's, which may itself be too wide."]}, "run_times": {"this_property": ["HSE06 single point with band energies (37 atoms, 10 k-points, bands at 5 k-points): 43 s on 32 vCPUs (Intel Xeon).", "r²SCAN single point with independent-particle optics (37 atoms, 40 k-points, 20-point k-mesh for the optics, 327 bands, k·p interpolation between the k-points): 80 s on 16 vCPUs (Intel Xeon).", "r²SCAN single point with independent-particle optics (37 atoms, 40 k-points, 1 k-point for the optics, 53 empty bands): 23 s on 16 vCPUs (AMD EPYC).", "Together these used 50 vCPU-minutes."]}}